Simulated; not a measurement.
{"formula": "Ti2VAl3", "space_group": "Cmmm", "property": "relaxed structure and formation energy", "method": {"name": "r²SCAN", "program": "dft", "known_error": "On magnetic metals in our tests, it missed measured formation enthalpies by 0.08 eV per atom and volumes by 2% on average. Its competing phases and elements may have used any of our builds. Put on one zero, their energies agreed within 0.13 meV per atom in nine of ten, but about one magnetic run in fifty ended in another state."}, "notes": ["A learned potential took the relaxation's first steps, and DFT finished it. No distortion of lower symmetry was looked for, except any that an order of spins or orbitals brings, so the crystal may be unstable against one.", "The hull is built from a list of measured and predicted phases of these elements, in the same method. Most of those were relaxed by a learned potential and then loosely by DFT, which in a few left the potential's cell as it was.", "In our tests the cohesive energies of 22 transition metals missed by 0.4 eV per atom on average, and a compound carries its elements' errors in proportion.", "The states at the Fermi level are averaged over about 0.1 eV.", "A label such as Al1 counts that element's sites, in the structure's order.", "The formation energy is relative to ω-Ti (lower in r²SCAN than its usual form), bcc V and fcc Al.", "Our list of phases has no other structure of this formula, so none was compared.", "r²SCAN can give a metal moments that are too large, or that the real one lacks, and can choose the wrong order."], "values": {"formation_energy_eV_per_atom": -0.409, "energy_above_hull_meV_per_atom": 7, "cohesive_energy_eV_per_atom": 4.55, "band_gap_eV": 0.0, "states_at_fermi_level_per_eV_per_atom": 0.47, "unenhanced_sommerfeld_coefficient_mJ_per_K2_per_mol_of_atoms": 1.1, "density_g_per_cm3": 4.03, "volume_Å3_per_atom": 15.62, "magnetic_order": "antiferromagnetic", "kind_of_order_is_decided_in_this_method": true, "net_moment_μB_per_formula_unit": 0.0, "dimensions_of_bonding": 3, "is_polar": false, "nearest_neighbours_Å": {"Ti–V": 2.75, "Ti–Al": 2.77, "Al–Al": 2.78}, "neighbours": {"Ti": "2 V at 2.75 Å, 8 Al (2 at 2.77, 4 at 2.82 and 2 at 2.86 Å) and 2 Ti at 2.86 Å [cuboctahedron]", "V": "4 Ti at 2.75 Å and 8 Al (4 at 2.80 and 4 at 2.82 Å) [cuboctahedron]", "Al1": "4 Ti at 2.77 Å, 4 Al at 2.78 Å and 4 V at 2.82 Å [cuboctahedron]", "Al2": "4 Al (2 at 2.78 and 2 at 2.80 Å), 2 V at 2.80 Å and 6 Ti (4 at 2.82 and 2 at 2.86 Å) [cuboctahedron]"}, "shortest_distances_of_other_pairs_Å": {"V–V": 3.96}, "lowest_mixture_of_other_formulas": [{"formula": "TiAl", "space_group": "P4/mmm", "share_of_atoms": 0.444, "formation_energy_eV_per_atom": -0.444, "structure_is_from": "the Materials Project"}, {"formula": "TiAl2", "space_group": "I4_1/amd", "share_of_atoms": 0.333, "formation_energy_eV_per_atom": -0.471, "structure_is_from": "the Materials Project"}, {"formula": "V3Al", "space_group": "Fm-3m", "share_of_atoms": 0.222, "formation_energy_eV_per_atom": -0.278, "structure_is_from": "our own calculations"}], "energy_above_that_mixture_meV_per_atom": 7}, "structure": {"cell": {"a": 3.957, "b": 11.754, "c": 4.031}, "sites": [["Ti", "4i", 0, 0.3378, 0], ["V", "2a", 0, 0, 0], ["Al", "2c", 0.5, 0, 0.5], ["Al", "4j", 0, 0.1657, 0.5]], "relaxed_in": "r²SCAN", "before_relaxation": {"source": "a calculated one from the Alexandria database", "space_group": "Cmmm", "cell": {"a": 3.923, "b": 11.683, "c": 4.066}, "sites": [["Ti", "4i", 0, 0.3385, 0], ["V", "2a", 0, 0, 0], ["Al", "2c", 0.5, 0, 0.5], ["Al", "4j", 0, 0.1646, 0.5]]}}, "notes_on_the_results": {"notes": ["The relaxed crystal is itself among the listed phases, one from Alexandria."]}, "run_times": {"relaxation_and_ground_state": ["The learned potential PET-OMat, first guess at the structure, which DFT may not use (6 atoms): 11 s on 4 vCPUs (AMD EPYC).", "r²SCAN single point, 14 runs (6 atoms): from 7 s (120 k-points, spin-polarised) to 29 s (972 k-points, spin-polarised) on 4 vCPUs (AMD EPYC), summing to 3.5 min.", "r²SCAN single point, 11 runs (spin-polarised): from 6 s (12 atoms, 240 k-points, light settings) to 13 s (12 atoms, 540 k-points) on 16 vCPUs (AMD EPYC), summing to 1.7 min.", "r²SCAN relaxation, 6 runs (spin-polarised): from 10 s (12 atoms, 288 k-points, 6 steps) to 22 s (6 atoms, 972 k-points, 6 steps) on 16 vCPUs (AMD EPYC), summing to 89 s.", "r²SCAN single point with band energies (12 atoms, 540 k-points, bands at 193 k-points, spin-polarised): 22 s on 16 vCPUs (AMD EPYC).", "Together these used 72 vCPU-minutes."]}}